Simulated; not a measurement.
{"material": "amorphous Sb₁₅Se₅₁S₃₄", "nominal_atomic_percent": {"S": 34.0, "Sb": 15.0, "Se": 51.0}, "how_its_cells_were_made": "A learned potential (a NEP) cooled 6 melts of about 100 atoms (starting temperature 1200 K) at 0.7 K/ps, under 0.3 GPa, and another, PET-MAD, annealed them. VASP, in r²SCAN+rVV10 without spin, then relaxed each glass's atoms and volume at 0 K. The melts were cooled under a load, which was chosen to bring six trial glasses near their measured densities. So fast a quench leaves more disorder than a real glass has, and the composition may really crystallise or unmix.", "cell": "Number 5 of 6. One cell's values scatter about the glass's.", "atoms_in_the_cell": {"S": 33, "Sb": 14, "Se": 49}, "structure": {"method": "A learned potential's quench, last relaxed in r²SCAN+rVV10 by our DFT code.", "cubic_cell_side_angstrom": 14.085, "positions_angstrom": {"S": [[0.43, 13.29, 13.08], [6.95, 10.29, 5.22], [9.85, 1.57, 8.39], [1.51, 9.21, 3.92], [5.82, 2.06, 4.29], [3.45, 5.43, 7.96], [3.79, 9.81, 10.61], [10.8, 5.61, 9.06], [7.22, 11.8, 6.53], [5.11, 4.93, 10.88], [10.59, 8.72, 1.54], [13.5, 5.93, 11.8], [11.8, 9.27, 11.31], [8.23, 4.75, 11.15], [7.87, 12.66, 9.58], [3.65, 13.44, 3.65], [10.36, 0.69, 1.47], [13.36, 5.42, 4.96], [10.65, 11.97, 7.53], [0.15, 13.91, 4.77], [8.28, 6.02, 0.41], [0.33, 13.64, 0.98], [5.46, 8.53, 3.0], [13.03, 4.74, 13.29], [1.84, 8.37, 2.07], [7.02, 9.65, 11.57], [8.42, 9.69, 13.05], [11.34, 2.54, 4.48], [5.82, 12.53, 12.88], [11.89, 1.47, 11.81], [4.26, 1.48, 12.15], [13.66, 10.09, 0.09], [12.12, 11.22, 3.36]], "Sb": [[1.79, 7.42, 5.73], [5.59, 13.93, 10.88], [3.34, 4.6, 12.6], [5.0, 5.43, 5.92], [9.25, 1.76, 3.4], [12.02, 8.75, 3.62], [8.42, 13.59, 0.41], [10.95, 4.94, 5.01], [4.48, 6.03, 2.15], [4.55, 10.2, 4.42], [8.56, 7.06, 2.63], [11.03, 0.2, 6.62], [4.52, 0.1, 0.17], [10.7, 11.21, 1.37]], "Se": [[2.56, 0.62, 8.18], [6.98, 10.97, 8.66], [4.23, 8.1, 6.36], [2.59, 11.68, 10.67], [1.56, 1.33, 1.6], [4.74, 3.9, 0.54], [11.88, 3.91, 7.94], [4.42, 11.95, 2.21], [5.27, 2.75, 6.35], [13.32, 1.17, 10.01], [7.29, 5.86, 7.33], [9.94, 8.74, 5.34], [0.1, 1.83, 5.71], [2.49, 12.58, 7.18], [7.89, 3.17, 12.63], [8.09, 1.35, 11.16], [9.2, 13.73, 4.92], [0.11, 3.11, 2.15], [7.81, 2.01, 7.66], [3.0, 5.03, 4.2], [0.64, 4.88, 0.77], [8.25, 11.69, 2.22], [2.67, 7.93, 10.79], [10.21, 0.18, 11.89], [8.34, 4.02, 6.48], [7.4, 7.98, 10.17], [10.93, 11.31, 11.1], [13.85, 9.63, 12.03], [6.38, 7.05, 13.94], [6.98, 9.23, 0.72], [0.92, 9.13, 7.59], [12.96, 9.67, 6.62], [13.84, 4.94, 7.13], [0.71, 4.77, 10.19], [10.73, 5.54, 2.49], [0.22, 12.52, 6.48], [8.72, 9.17, 8.6], [2.4, 2.07, 6.3], [0.82, 2.59, 11.0], [12.08, 12.15, 9.22], [3.03, 7.24, 13.05], [6.56, 5.12, 3.5], [4.18, 3.79, 9.23], [13.94, 8.12, 1.1], [11.33, 7.93, 7.06], [10.44, 5.18, 11.17], [2.41, 12.12, 13.02], [6.71, 1.25, 1.15], [5.48, 14.02, 4.76]]}}, "density": {"method": "The volume that VASP's r²SCAN+rVV10 gave after the learned potential's quench.", "known_error": "It was about 4% under the measured density in 32 chalcogenide glasses and films.", "g_per_cm3": 3.94}, "thermal_conductivity": {"method": "Calculated by the harmonic theory of Allen and Feldman, in r²SCAN+rVV10 without spin, by our plane-wave PAW DFT code. That relaxed the cell's atoms again at its volume, to 0.003 eV/Å, and found its force constants by perturbation theory, at 300 eV and Γ. They were interpolated to 4×4×4 wavevectors, with the long-ranged forces of the Born charges. A mode's diffusivity sums its couplings to the others by the heat flux, and we gave that sum's delta function a Gaussian's standard deviation of 0.41 meV, which is four spacings of the lower half of the modes. The modes have Bose–Einstein statistics, and the structure is frozen at every temperature. Anharmonicity, the long free paths of sound waves, any electrons' heat and a film's interfaces are left out.", "known_error": "It usually reads low, and it failed its check on changes. For about 35 chalcogenide glasses and films at room temperature, it gave a median of about 0.75 of the measured value, and 0.6 to 1.15 for eight in ten. Most bulk selenides read about 0.7, as did Ge₂Sb₂Te₅, the best-measured film, while one laboratory's films and two Te-rich glasses mostly read high. It followed the changes among bulk Ge–Ga–Se glasses, but among like tellurides it did worse than assuming none. Other temperatures are unchecked, and many such glasses soften or crystallise below 600 K.", "at_300_k_w_per_m_k": 0.157, "along_x_y_and_z_at_300_k_w_per_m_k": [0.145, 0.156, 0.169], "by_temperature_w_per_m_k": {"100 K": 0.143, "150 K": 0.151, "200 K": 0.154, "250 K": 0.156, "300 K": 0.157, "400 K": 0.158, "500 K": 0.158, "600 K": 0.158}}, "run_times": ["r²SCAN+rVV10 relaxation, perturbation theory with a field and Allen–Feldman sums in our DFT code (96 atoms): 877 s on 16 vCPUs (AMD EPYC)."]}